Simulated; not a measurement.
{"formula": "Sr3IrN3", "space_group": "P6_3/m", "property": "plasma frequency and Fermi velocity", "method": {"name": "r²SCAN", "program": "The DFT code and BoltzTraP2 26.3.1", "known_error": "In our tests on 28 metals, its plasma frequencies missed the measured ones by 13% in the median and were mostly too high, most of all in the magnets Fe and FeSn, at 1.7 and 2.6 times the measured."}, "notes": ["The sums over the Fermi surface are at 300 K, without spin–orbit coupling. The plasma frequency is Drude's, unscreened. All electrons are taken to have one mean free path λ, which isn't calculated. Correlations that make electrons heavier are left out.", "These are the figures of the magnetic order that is given, and can change much with that order.", "The remaining notes are on the crystal's structure and ground state.", "r²SCAN can give a metal moments that are too large, or that the real one lacks, and can choose the wrong order."], "caution": "Some of these results are doubtful; see the notes after them.", "values": {"plasma_frequency_eV": 1.62, "rms_fermi_velocity_1e5_m_per_s": 2.04, "resistivity_times_mean_free_path_1e-16_ohm_m2": 43.7, "lowest_plasma_frequency_eV": 0.78, "highest_plasma_frequency_eV": 2.57, "resistivity_times_mean_free_path_along_best_axis_1e-16_ohm_m2": 19.2, "resistivity_times_mean_free_path_along_worst_axis_1e-16_ohm_m2": 120, "spin_polarisation_of_current_percent": -25}, "structure": {"cell": {"a": 7.696, "c": 5.294}, "sites": [["Sr", "6h", 0.3623, 0.0973, 0.25], ["Ir", "2c", "1/3", "2/3", 0.25], ["N", "6h", 0.1059, 0.6992, 0.25]], "relaxed_in": "r²SCAN", "starting_structure": "a calculated one from the Materials Project"}, "ground_state": {"method": "r²SCAN", "program": "dft", "energy_above_hull_meV_per_atom": 40, "magnetic_order": "ferromagnetic"}, "notes_on_the_results": {"notes": ["The plasma frequency is 0.78 eV in the ab plane and 2.57 along c, with a root mean square of 1.62.", "The resistivity times λ is 120 × 10⁻¹⁶ Ω m² in the ab plane and 19.2 along c, with a harmonic mean of 43.7.", "The mean plasma frequency is 0.99 eV for the majority spin and 1.28 eV for the minority spin, which add in squares. In these sums the two spins have 0.06 and 0.40 states per eV and atom, with root-mean-square velocities of 3.39 and 1.73 × 10⁵ m/s. With one relaxation time, the current's spin polarisation is 25%, in favour of the minority spin.", "A check of the slopes at some points suggests that the interpolation makes the plasma frequency about 4% too high."]}, "run_times": {"this_property": ["r²SCAN single point with band energies, 29 runs (14 atoms, 320 k-points, spin-polarised): from 39 s (bands at 90 k-points) to 82 s (bands at 901 k-points) on 16 vCPUs (AMD EPYC), summing to 33 min.", "BoltzTraP2, band interpolation and Boltzmann transport, 4 runs (14 atoms, 14 bands): from 3 s (90 irreducible k-points) to 14 s (1,616 irreducible k-points) on 4 vCPUs (Intel Xeon), summing to 24 s.", "BoltzTraP2, band interpolation and Boltzmann transport, 2 runs (14 atoms, 14 bands): 56 s (4,531 irreducible k-points) and 9.4 min (12,610 irreducible k-points) on 32 vCPUs.", "Together these used 14 vCPU-hours."]}}